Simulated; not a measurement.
{"formula": "In2BiTe", "space_group": "Cmcm", "property": "orbital make-up of the electronic states", "method": {"name": "r²SCAN+rVV10, with Löwdin's projections of the states", "program": "our DFT code", "known_error": "In our tests on 61 crystals, our DFT code and VASP agreed within 0.05 eV on a centre and 1 point on a share nine times in ten, but another choice of orbitals often changes a share by 10 to 60% of itself, and typically moves a centre by 0.1 eV, or by 0.3 for an early metal's d and 0.7 for a metal's p."}, "notes": ["Our DFT code projects the states on free atoms' orbitals, made orthogonal by Löwdin's method, and our own script averages over energy, so counts and shares are approximate.", "A shell's centre is the mean energy of the middle 80% of its filled states, over all its element's atoms, and its marks are the means around their 10% and 90% points. Its count includes its share of the bonds, so a formally empty shell has one too.", "Energies are from the Fermi level, and states are counted down to −17 eV. A shell may have gaps between its marks, so its centre is a mean and needn't be a level. Weight in a distant band can pull a mark far out, and the centre too.", "Densities of states are of both spins, and are converged to about 5%, except beside narrow peaks and in dips. Those at the Fermi level are averaged over about 0.1 eV, so beside a steep edge they take in its tail.", "The rest of the states lies in shells that aren't named, such as most elements' outer s, or in no orbital, as between the atoms.", "These states are calculated without spin–orbit coupling, which would split Bi 6p, In 5p and Te 5p."], "values": {"filled_shells": {"In 5s": {"electrons_per_atom": 1.3, "centre_eV": -5.03, "lower_mark_eV": -8.6, "upper_mark_eV": -1.3}, "In 5p": {"electrons_per_atom": 1.6, "centre_eV": null, "lower_mark_eV": null, "upper_mark_eV": -1.0}, "Bi 6s": {"electrons_per_atom": 1.7, "centre_eV": -10.85, "lower_mark_eV": -11.9, "upper_mark_eV": -6.6}, "Bi 6p": {"electrons_per_atom": 3.3, "centre_eV": -2.62, "lower_mark_eV": -5.9, "upper_mark_eV": -0.7}, "Te 5s": {"electrons_per_atom": 1.7, "centre_eV": -11.43, "lower_mark_eV": -12.1, "upper_mark_eV": -7.7}, "Te 5p": {"electrons_per_atom": 4.3, "centre_eV": -2.92, "lower_mark_eV": -5.8, "upper_mark_eV": -0.9}}, "states_at_the_fermi_level_per_eV_per_atom": 0.27, "mean_states_per_eV_per_atom_in_ranges_from_the_fermi_level": {"−1.5 to 0 eV": 0.5, "−0.3 to 0 eV": 0.23, "0 to 0.3 eV": 0.36, "0 to 1.5 eV": 0.36}, "shares_at_the_fermi_level_percent": {"In 5s": 27, "Bi 6p": 25, "In 5p": 25, "Te 5p": 17, "Bi 6s": 2, "Te 5s": 1, "the rest": 2}, "states_at_the_fermi_level_per_eV_per_atom_of_its_element": {"In 5s": 0.15, "In 5p": 0.14, "Bi 6s": 0.022, "Bi 6p": 0.28, "Te 5s": 0.014, "Te 5p": 0.19}}, "structure": {"cell": {"a": 4.617, "b": 18.112, "c": 6.227}, "sites": [["In", "4c", 0, 0.0868, 0.25], ["In", "4c", 0, 0.3159, 0.25], ["Bi", "4c", 0, 0.6897, 0.25], ["Te", "4c", 0, 0.9275, 0.25]], "relaxed_in": "r²SCAN+rVV10", "starting_structure": "a calculated one from the Alexandria database"}, "ground_state": {"method": "r²SCAN+rVV10", "program": "our DFT code", "energy_above_hull_meV_per_atom": 76, "magnetic_order": "none"}, "notes_on_the_results": {"notes": ["Part of In 5p lies far down, among the s bands, which pull its lower mark down to −11.4 eV, and can pull its centre too, which comes out at −4.20 eV, so neither is given as a value.", "Within 1.5 eV of the Fermi level the density of states, per eV and atom and averaged over about 0.1 eV, is highest (0.70) at −0.85 eV. Within 1.5 eV of the Fermi level it is lowest (0.22) at −0.15 eV.", "The remaining notes are on the crystal's structure and ground state.", "The crystal's relaxation began in space group Pnma with 16 atoms in the primitive cell, and ended within 0.03 Å of the higher symmetry of space group Cmcm."]}, "run_times": {"this_property": ["Our DFT code, r²SCAN+rVV10 single point with density of states (8 atoms, 384 k-points, 2,475-point k-mesh for the density of states): 28 s on 16 vCPUs (AMD EPYC)."]}}